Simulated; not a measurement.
{"formula": "Ba2GaSn3", "space_group": "Pmm2", "property": "plasma frequency and Fermi velocity", "method": {"name": "r²SCAN", "program": "The DFT code and BoltzTraP2 26.3.1", "known_error": "In our tests on 28 metals, its plasma frequencies missed the measured ones by 13% in the median and were mostly too high, most of all in the magnets Fe and FeSn, at 1.7 and 2.6 times the measured."}, "notes": ["BoltzTraP2 interpolated the bands from 470 irreducible k-points. The sums over the Fermi surface are at 300 K, without spin–orbit coupling. The plasma frequency is Drude's, unscreened. All electrons are taken to have one mean free path λ, which isn't calculated. Correlations that make electrons heavier are left out."], "caution": "The crystal's structure or ground state is in some doubt; see the notes after the results.", "values": {"plasma_frequency_eV": 3.85, "rms_fermi_velocity_1e5_m_per_s": 5.85, "resistivity_times_mean_free_path_1e-16_ohm_m2": 20.9, "lowest_plasma_frequency_eV": 2.44, "highest_plasma_frequency_eV": 4.92, "resistivity_times_mean_free_path_along_best_axis_1e-16_ohm_m2": 13.8, "resistivity_times_mean_free_path_along_worst_axis_1e-16_ohm_m2": 42.6}, "structure": {"cell": {"a": 4.671, "b": 5.071, "c": 8.639}, "sites": [["Ba", "1a", 0, 0, 0], ["Ba", "1c", 0.5, 0, 0.4961], ["Ga", "1b", 0, 0.5, 0.6648], ["Sn", "1b", 0, 0.5, 0.3526], ["Sn", "1d", 0.5, 0.5, 0.1593], ["Sn", "1d", 0.5, 0.5, 0.8157]], "relaxed_in": "r²SCAN", "starting_structure": "a calculated one from the Alexandria database"}, "ground_state": {"method": "r²SCAN", "program": "dft", "energy_above_hull_meV_per_atom": 81, "magnetic_order": "none"}, "notes_on_the_results": {"notes": ["The plasma frequency is 4.92 eV along c, 3.78 along a and 2.44 along b, with a root mean square of 3.85. On their own k-mesh, these sums have 0.57 states per eV and atom at the Fermi level.", "The resistivity times λ is 13.8 × 10⁻¹⁶ Ω m² along c, 20.9 along a and 42.6 along b, with a harmonic mean of 20.9.", "The remaining notes are on the crystal's structure and ground state.", "Another structure of this formula, one from Alexandria in space group Cm, lies 62 meV per atom below the crystal."]}, "run_times": {"this_property": ["r²SCAN single point with band energies (6 atoms, 216 k-points, bands at 80 k-points): 63 s on 4 vCPUs (AMD EPYC).", "r²SCAN single point with band energies, 4 runs (6 atoms, 216 k-points): from 14 s (bands at 192 k-points) to 18 s (bands at 320 k-points) on 16 vCPUs (Intel Xeon), summing to 64 s.", "BoltzTraP2, band interpolation and Boltzmann transport, 3 runs (6 atoms, 4 bands): from 3 s (80 irreducible k-points) to 3 s (470 irreducible k-points) on 4 vCPUs (AMD EPYC), summing to 9 s.", "Together these used 22 vCPU-minutes."]}}